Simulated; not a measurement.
{"formula": "La2TiIr3P4", "space_group": "P-4m2", "property": "electric field gradients and quadrupole couplings", "method": {"name": "r²SCAN", "program": "dft", "known_error": "These runs use's own PAW data, which differ from the ground state's."}, "notes": ["The gradients are for atoms at rest. Vzz is the tensor's principal value of largest size. A coupling is the size of eQVzz/h, for the isotope's tabulated quadrupole moment Q (Stone, IAEA, INDC(NDS)-0833, 2021). A site's number counts its element's sites in the structure's order.", "Spin–orbit coupling is left out, which can move the gradients at and beside Ir. In our tests it moved some heavy elements' by next to nothing, and Bi's in Bi₂Se₃ by over half."], "caution": "Some of these results are doubtful; see the notes after them.", "values": {"sites": {"La": {"Vzz_1e21_V_per_m2": 2.88, "asymmetry": 0.67, "isotope": "139La", "quadrupole_coupling_size_MHz": 14.4, "highest_NQR_line_MHz": 2.93}, "Ti": {"Vzz_1e21_V_per_m2": 1.84, "asymmetry": 0.0, "isotope": "49Ti", "quadrupole_coupling_size_MHz": 11.0, "highest_NQR_line_MHz": 2.35}, "Ir1": {"Vzz_1e21_V_per_m2": 11.3, "asymmetry": 0.0, "Vzz_axis": "along c", "isotope": "191Ir", "quadrupole_coupling_size_MHz": 222, "highest_NQR_line_MHz": 111}, "Ir2": {"Vzz_1e21_V_per_m2": -4.0, "asymmetry": 0.46, "Vzz_axis": "at right angles to c", "isotope": "191Ir", "quadrupole_coupling_size_MHz": 78.9, "highest_NQR_line_MHz": 40.8}, "P1": {"Vzz_1e21_V_per_m2": -2.57, "asymmetry": 0.0}, "P2": {"Vzz_1e21_V_per_m2": -2.82, "asymmetry": 0.0}, "P3": {"Vzz_1e21_V_per_m2": -4.84, "asymmetry": 0.29}}}, "structure": {"cell": {"a": 4.23, "c": 9.807}, "sites": [["La", "2g", 0, 0.5, 0.2658], ["Ti", "1a", 0, 0, 0], ["Ir", "1b", 0.5, 0.5, 0], ["Ir", "2g", 0, 0.5, 0.6067], ["P", "1c", 0.5, 0.5, 0.5], ["P", "1d", 0, 0, 0.5], ["P", "2g", 0, 0.5, 0.8623]], "relaxed_in": "r²SCAN", "starting_structure": "a calculated one from the Alexandria database"}, "ground_state": {"method": "r²SCAN", "program": "dft", "energy_above_hull_meV_per_atom": 68, "magnetic_order": "none"}, "notes_on_the_results": {"notes": ["By Löwdin's projections in the DFT code, Ir1's d orbitals hold 8.11 electrons, and dxy + dx²−y² − (dxz + dyz)/2 − dz² is −0.08, with z along the axis of Vzz; Ir2's d orbitals hold 8.03 electrons, and dxy + dx²−y² − (dxz + dyz)/2 − dz² is +0.09, with z along the axis of Vzz. These counts move charge from anions to cations, so they compare only between sites with like neighbours, and to about 0.03 electron. A positive imbalance makes Vzz more positive, but uneven p orbitals, which aren't counted, often outweigh it.", "The gradient at Ir1 and Ir2 is less sure than the known error says.", "At La, Ti, P1, P2 and P3, a coarser mesh of k-points may change the gradient by up to a quarter, or by 0.04 × 10²¹ V/m² where it is small."]}, "run_times": {"this_property": ["r²SCAN single point with electric field gradients (10 atoms, 2,250 k-points): 3.0 min on 4 vCPUs (Intel Xeon).", "r²SCAN single point with electric field gradients on a coarser k-mesh as a check (10 atoms, 1,152 k-points): 76 s on 4 vCPUs (Intel Xeon).", "r²SCAN single point (10 atoms, 486 k-points): 41 s on 4 vCPUs (AMD EPYC).", "Together these used 20 vCPU-minutes."]}}